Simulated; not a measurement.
{"material": "amorphous TiO₂ on InGaAs₂", "family": "amorphous insulators on silicon, germanium and other cubic channels", "design": {"channel": "InGaAs2", "host": "Ti", "guest": null, "share": 0.5, "nitrogen": 0}, "what": "one periodic stack of amorphous TiO₂ and InGaAs₂(001), with two interfaces", "formula": "Ga24In24Ti48As40O108", "method": "A stack is periodic, with two abrupt interfaces on InGaAs₂(001), and has no native oxide, interlayer, hydrogen or fixed charge. Both of the channel's faces end in Ga and In. The insulator has just enough extra anions to take the electrons of the faces' cut bonds. The channel is an unstrained, ordered cell of eight atoms, and not a random alloy. The insulator was melted and quenched between the faces by the learned potential PET-MAD, with every mass set to 25 u, under restraints that keep the channel whole, its back bonds free of anions, the anions apart and the film unpolarised. Then r²SCAN relaxed it for up to about eight steps at one k-point, with the channel's inner planes held, and lined up the two sides by the potentials at their atoms. The insulator's edges are medians over 6 cells of the glass alone, which PET-MAD quenched and r²SCAN relaxed. They are from PBE0 with 1/ε∞ of exact exchange, in one snapshot of PET-MAD's zero-point and 300 K vibrations. The channel's edges are HSE06's at r²SCAN's lattice, with the valence edge raised as spin–orbit coupling raises r²SCAN's. The code is our DFT code, but for the channel's lattice and spin–orbit shift and the glass's ε∞, which are VASP's.", "check_against_measurements": {"summary": "This method failed its check, against internal photoemission from one group on 12 channels and photoemission from seven groups on silicon. Between channels, a change in the insulator's conduction edge over the channel's valence edge was 0.68 eV off (root mean square), where 0.5 was allowed and predicting no change gives 0.70. A change of insulator was 0.69 eV off for electrons, against 0.64, and 0.87 for holes, against 0.92. Without silica, both were about twice as far off as predicting no change. Against internal photoemission, the conduction edges of insulators other than silica lay 0.5 eV too low on silicon, on average, and 0.5 eV too high on germanium. Barriers for holes were 0.7 eV too high on average, and Al₂O₃'s and HfO₂'s on silicon 0.9 to 2.3 eV too high. Nine of the alloy channels weren't compared, SiGe among them. The channel's gap, which the barrier for electrons subtracts, is unchecked, as are the density, the permittivity and the bonds.", "properties": {}}, "caveats": ["The potential feels no long-range field, and it sets where the ions near the interface end up, and so the interface's dipole. Melting eight pairs again in r²SCAN moved their mean barriers by up to 0.7 eV, and the standard errors leave that out.", "A stack has a gap if r²SCAN gives it over 0.3 eV at its one k-point. The others are averaged in, and the mean is unsound if they are the majority.", "By our own rule, a cell is partly crystallised if its cations' strongest Bragg peak is over half a perfect crystal's. Glassy ones have 0.15 to 0.4 of it, and some lie between.", "The hybrid's gaps of these glasses can miss those of real films by about 2 eV either way. Silica's is 9.9 eV against a measured 8.9 (Afanas'ev and Stesmans, 2000)."], "this_stack": {"electron_barrier_ev": 1.446, "hole_barrier_ev": 2.694, "r2scan_gap_at_one_k_point_ev": 1.306}, "mean_of_all_stacks": {"electron_barrier_ev": 1.386, "hole_barrier_ev": 2.753, "percent_with_a_gap": 100.0}, "partly_crystallised": false, "strongest_bragg_peak_of_the_cations": 0.2, "mean_atom_of_the_channel_faces": {"bonds_to_insulator_anions": 2.188, "bonds_to_insulator_cations": 0.25, "bonds_along_the_face": 0.0, "share_with_under_four_bonds": 0.0}, "largest_force_left_ev_angstrom": 0.067, "quench_ps": 14.7, "structure_from_learned_potential": {"lattice_angstrom": [[11.782, 0.0, 0.0], [0.0, 11.782, 0.0], [0.0, 0.0, 31.528]], "sites_fractional": [["Ga", 0.9912, 0.017, 0.4589], ["In", 0.2169, 0.206, 0.4679], ["Ga", 0.9736, 0.482, 0.4754], ["In", 0.29, 0.7854, 0.4749], ["Ga", 0.5135, 0.9836, 0.4644], ["In", 0.7508, 0.2643, 0.4732], ["Ga", 0.5121, 0.498, 0.4666], ["In", 0.7842, 0.7717, 0.4735], ["As", 0.1058, 0.3677, 0.4254], ["As", 0.3942, 0.1258, 0.4207], ["As", 0.1229, 0.8763, 0.4255], ["As", 0.3871, 0.629, 0.4245], ["As", 0.6177, 0.3711, 0.4188], ["As", 0.8752, 0.1431, 0.416], ["As", 0.6212, 0.8544, 0.4198], ["As", 0.8941, 0.6274, 0.425], ["Ga", 0.0009, 0.2534, 0.3722], ["In", 0.254, 0.0011, 0.3749], ["Ga", 0.0067, 0.7526, 0.3757], ["In", 0.2479, 0.4985, 0.378], ["Ga", 0.4994, 0.2505, 0.3725], ["In", 0.7469, 0.998, 0.3752], ["Ga", 0.4983, 0.7439, 0.3732], ["In", 0.7541, 0.5043, 0.3758], ["As", 0.1151, 0.125, 0.327], ["As", 0.385, 0.375, 0.327], ["As", 0.1151, 0.625, 0.327], ["As", 0.385, 0.875, 0.327], ["As", 0.6151, 0.125, 0.327], ["As", 0.885, 0.375, 0.327], ["As", 0.6151, 0.625, 0.327], ["As", 0.885, 0.875, 0.327], ["Ga", 0.0, 0.0, 0.2803], ["In", 0.25, 0.25, 0.2803], ["Ga", 0.0, 0.5, 0.2803], ["In", 0.25, 0.75, 0.2803], ["Ga", 0.5, 0.0, 0.2803], ["In", 0.75, 0.25, 0.2803], ["Ga", 0.5, 0.5, 0.2803], ["In", 0.75, 0.75, 0.2803], ["As", 0.1151, 0.375, 0.2336], ["As", 0.385, 0.125, 0.2336], ["As", 0.1151, 0.875, 0.2336], ["As", 0.385, 0.625, 0.2336], ["As", 0.6151, 0.375, 0.2336], ["As", 0.885, 0.125, 0.2336], ["As", 0.6151, 0.875, 0.2336], ["As", 0.885, 0.625, 0.2336], ["Ga", 0.0, 0.25, 0.1868], ["In", 0.25, 0.0, 0.1868], ["Ga", 0.0, 0.75, 0.1868], ["In", 0.25, 0.5, 0.1868], ["Ga", 0.5, 0.25, 0.1868], ["In", 0.75, 0.0, 0.1868], ["Ga", 0.5, 0.75, 0.1868], ["In", 0.75, 0.5, 0.1868], ["As", 0.1151, 0.125, 0.1401], ["As", 0.385, 0.375, 0.1401], ["As", 0.1151, 0.625, 0.1401], ["As", 0.385, 0.875, 0.1401], ["As", 0.6151, 0.125, 0.1401], ["As", 0.885, 0.375, 0.1401], ["As", 0.6151, 0.625, 0.1401], ["As", 0.885, 0.875, 0.1401], ["Ga", 0.9863, 0.0087, 0.092], ["In", 0.2535, 0.2473, 0.0936], ["Ga", 0.0004, 0.497, 0.096], ["In", 0.2521, 0.7477, 0.0935], ["Ga", 0.5019, 0.0006, 0.0946], ["In", 0.7472, 0.2474, 0.0875], ["Ga", 0.5077, 0.494, 0.0926], ["In", 0.7515, 0.748, 0.0927], ["As", 0.104, 0.363, 0.0498], ["As", 0.3928, 0.1268, 0.0477], ["As", 0.1049, 0.8736, 0.0508], ["As", 0.3853, 0.614, 0.0458], ["As", 0.6091, 0.3785, 0.0395], ["As", 0.8706, 0.1122, 0.0368], ["As", 0.6131, 0.8757, 0.0474], ["As", 0.876, 0.6039, 0.0493], ["Ga", 0.9831, 0.2575, 0.9951], ["In", 0.2509, 0.9918, 0.0103], ["Ga", 0.0122, 0.7176, 0.013], ["In", 0.2277, 0.4983, 0.0068], ["Ga", 0.4827, 0.2579, 0.9925], ["In", 0.715, 0.9825, 0.9842], ["Ga", 0.4738, 0.7664, 0.0057], ["In", 0.7711, 0.4726, 0.9902], ["O", 0.7643, 0.7121, 0.7962], ["O", 0.2856, 0.0826, 0.5981], ["Ti", 0.7205, 0.2334, 0.5775], ["O", 0.5673, 0.3498, 0.8012], ["O", 0.5457, 0.8533, 0.8094], ["Ti", 0.6125, 0.1361, 0.9092], ["Ti", 0.1744, 0.5825, 0.6316], ["Ti", 0.7878, 0.92, 0.8882], ["O", 0.7362, 0.8359, 0.9453], ["O", 0.5332, 0.6234, 0.79], ["O", 0.4022, 0.6192, 0.7139], ["Ti", 0.6296, 0.7285, 0.8228], ["Ti", 0.1798, 0.1958, 0.727], ["Ti", 0.3222, 0.0156, 0.5441], ["Ti", 0.4576, 0.935, 0.6259], ["O", 0.616, 0.242, 0.5258], ["O", 0.3426, 0.2913, 0.9661], ["Ti", 0.4593, 0.5553, 0.8362], ["O", 0.6828, 0.0311, 0.7589], ["O", 0.8562, 0.6195, 0.5384], ["Ti", 0.3114, 0.4924, 0.7183], ["O", 0.4476, 0.9635, 0.5688], ["Ti", 0.8421, 0.3438, 0.8019], ["O", 0.3313, 0.2365, 0.8165], ["O", 0.3959, 0.9103, 0.8814], ["O", 0.0887, 0.5171, 0.5122], ["Ti", 0.9598, 0.6289, 0.6904], ["Ti", 0.6116, 0.9317, 0.7188], ["O", 0.3764, 0.9389, 0.49], ["O", 0.5238, 0.1097, 0.8077], ["Ti", 0.3677, 0.4086, 0.6128], ["O", 0.295, 0.0464, 0.9476], ["O", 0.129, 0.1489, 0.7798], ["O", 0.5765, 0.2221, 0.7121], ["O", 0.3224, 0.6205, 0.831], ["O", 0.6283, 0.5565, 0.5006], ["Ti", 0.6343, 0.4819, 0.6283], ["Ti", 0.1198, 0.4388, 0.5598], ["Ti", 0.4207, 0.9259, 0.9374], ["O", 0.7158, 0.0467, 0.5831], ["O", 0.274, 0.4843, 0.6603], ["Ti", 0.4624, 0.2709, 0.5282], ["O", 0.4875, 0.7613, 0.5999], ["Ti", 0.0559, 0.6809, 0.9297], ["O", 0.8964, 0.0158, 0.6437], ["O", 0.935, 0.8724, 0.8833], ["Ti", 0.7459, 0.9755, 0.6324], ["O", 0.1116, 0.202, 0.9663], ["Ti", 0.8488, 0.3975, 0.7025], ["O", 0.9332, 0.3585, 0.8491], ["O", 0.1938, 0.8947, 0.7157], ["O", 0.9924, 0.7931, 0.5739], ["Ti", 0.2156, 0.1947, 0.6231], ["O", 0.4679, 0.5279, 0.5943], ["Ti", 0.8638, 0.7178, 0.5858], ["O", 0.4641, 0.1752, 0.8874], ["O", 0.9359, 0.0062, 0.553], ["O", 0.6023, 0.6264, 0.6632], ["O", 0.2948, 0.1051, 0.7238], ["O", 0.7015, 0.4025, 0.5763], ["O", 0.7665, 0.8237, 0.6167], ["O", 0.7086, 0.0439, 0.6849], ["Ti", 0.9768, 0.172, 0.5467], ["O", 0.0673, 0.1321, 0.5967], ["O", 0.8335, 0.4221, 0.4969], ["O", 0.3436, 0.2643, 0.6537], ["O", 0.6108, 0.5053, 0.7294], ["O", 0.8723, 0.2252, 0.6009], ["O", 0.3454, 0.6979, 0.5275], ["O", 0.5555, 0.635, 0.8698], ["Ti", 0.2435, 0.193, 0.9382], ["Ti", 0.2183, 0.1128, 0.8246], ["O", 0.8243, 0.1735, 0.5244], ["Ti", 0.1971, 0.8285, 0.6636], ["O", 0.5404, 0.0083, 0.9502], ["O", 0.6391, 0.2255, 0.6235], ["O", 0.1511, 0.401, 0.8126], ["Ti", 0.4769, 0.9686, 0.8363], ["O", 0.6981, 0.5921, 0.9503], ["Ti", 0.8645, 0.6113, 0.7757], ["O", 0.7585, 0.0506, 0.9246], ["O", 0.1641, 0.4389, 0.8899], ["O", 0.2014, 0.57, 0.7526], ["O", 0.9545, 0.7066, 0.7385], ["O", 0.8661, 0.2196, 0.691], ["O", 0.6069, 0.9989, 0.8677], ["Ti", 0.0815, 0.8696, 0.8638], ["O", 0.0686, 0.1202, 0.4959], ["O", 0.0144, 0.4787, 0.6991], ["O", 0.3217, 0.7981, 0.7706], ["O", 0.5977, 0.8872, 0.653], ["O", 0.9524, 0.3556, 0.76], ["O", 0.0337, 0.3144, 0.5429], ["O", 0.8915, 0.3608, 0.9711], ["Ti", 0.7698, 0.9842, 0.5262], ["O", 0.7052, 0.7835, 0.8718], ["O", 0.146, 0.7914, 0.9074], ["O", 0.6896, 0.6177, 0.5898], ["O", 0.1942, 0.3554, 0.7313], ["Ti", 0.255, 0.3605, 0.854], ["O", 0.756, 0.8307, 0.5357], ["O", 0.3435, 0.8817, 0.6553], ["O", 0.1865, 0.9336, 0.5443], ["O", 0.1085, 0.9158, 0.633], ["Ti", 0.3733, 0.6553, 0.5789], ["O", 0.2636, 0.5202, 0.5808], ["O", 0.4651, 0.9513, 0.7282], ["O", 0.5126, 0.7684, 0.948], ["O", 0.8034, 0.9984, 0.8379], ["O", 0.1245, 0.6223, 0.9804], ["Ti", 0.695, 0.0906, 0.8191], ["O", 0.7599, 0.4315, 0.6568], ["O", 0.4285, 0.395, 0.499], ["Ti", 0.0847, 0.4467, 0.7577], ["Ti", 0.5506, 0.6416, 0.7254], ["Ti", 0.953, 0.1546, 0.6448], ["Ti", 0.6253, 0.7331, 0.6228], ["O", 0.2154, 0.2173, 0.8801], ["Ti", 0.733, 0.1672, 0.7261], ["Ti", 0.0584, 0.9332, 0.5777], ["O", 0.0055, 0.552, 0.8003], ["O", 0.4119, 0.3974, 0.7401], ["Ti", 0.7409, 0.516, 0.5354], ["O", 0.3395, 0.1636, 0.5181], ["O", 0.8645, 0.9391, 0.4774], ["Ti", 0.6505, 0.717, 0.9248], ["O", 0.2574, 0.7111, 0.6159], ["O", 0.8286, 0.5491, 0.7218], ["O", 0.5166, 0.3981, 0.6519], ["O", 0.1128, 0.6819, 0.6723], ["O", 0.1215, 0.7774, 0.8191], ["O", 0.1354, 0.0117, 0.8561], ["O", 0.2208, 0.3216, 0.5901], ["Ti", 0.4818, 0.243, 0.8356], ["O", 0.6409, 0.0193, 0.4969], ["O", 0.628, 0.7819, 0.7285], ["O", 0.3221, 0.0061, 0.8036], ["O", 0.5994, 0.2245, 0.9565], ["O", 0.7866, 0.1926, 0.7862], ["O", 0.7379, 0.3366, 0.7368], ["O", 0.1046, 0.1828, 0.6733], ["O", 0.9926, 0.5882, 0.89], ["O", 0.7878, 0.4833, 0.8016], ["O", 0.6694, 0.2088, 0.8603], ["Ti", 0.3176, 0.9497, 0.7455], ["Ti", 0.2316, 0.6973, 0.7922], ["Ti", 0.0354, 0.4723, 0.8543], ["O", 0.4461, 0.2953, 0.5832], ["Ti", 0.5035, 0.224, 0.6568], ["O", 0.0565, 0.5132, 0.6042], ["O", 0.4066, 0.4122, 0.857], ["O", 0.4812, 0.0778, 0.6477], ["Ti", 0.5659, 0.3659, 0.7453], ["O", 0.3552, 0.8601, 0.9881], ["O", 0.8944, 0.6586, 0.6382], ["O", 0.9533, 0.7515, 0.9608]]}, "structure_after_r2scan": {"lattice_angstrom": [[11.782, 0.0, 0.0], [0.0, 11.782, 0.0], [0.0, 0.0, 31.528]], "sites_fractional": [["Ga", 0.9947, 0.0194, 0.458], ["In", 0.2183, 0.2086, 0.4666], ["Ga", 0.9749, 0.4828, 0.4745], ["In", 0.2848, 0.7949, 0.478], ["Ga", 0.5178, 0.986, 0.4625], ["In", 0.7544, 0.2645, 0.4719], ["Ga", 0.5112, 0.5016, 0.463], ["In", 0.7881, 0.7737, 0.4751], ["As", 0.1064, 0.3693, 0.425], ["As", 0.3951, 0.1287, 0.4201], ["As", 0.123, 0.8766, 0.4252], ["As", 0.3835, 0.6361, 0.4252], ["As", 0.62, 0.3722, 0.4177], ["As", 0.8766, 0.1435, 0.4155], ["As", 0.6248, 0.8521, 0.4204], ["As", 0.8949, 0.6304, 0.4252], ["Ga", 0.0022, 0.2544, 0.3718], ["In", 0.2548, 0.0014, 0.3748], ["Ga", 0.0064, 0.7528, 0.3753], ["In", 0.2496, 0.501, 0.3784], ["Ga", 0.5009, 0.2524, 0.372], ["In", 0.7469, 0.9974, 0.3752], ["Ga", 0.4981, 0.7446, 0.3734], ["In", 0.7561, 0.507, 0.3756], ["As", 0.1151, 0.125, 0.327], ["As", 0.385, 0.375, 0.327], ["As", 0.1151, 0.625, 0.327], ["As", 0.385, 0.875, 0.327], ["As", 0.6151, 0.125, 0.327], ["As", 0.885, 0.375, 0.327], ["As", 0.6151, 0.625, 0.327], ["As", 0.885, 0.875, 0.327], ["Ga", 0.0, 0.0, 0.2803], ["In", 0.25, 0.25, 0.2803], ["Ga", 0.0, 0.5, 0.2803], ["In", 0.25, 0.75, 0.2803], ["Ga", 0.5, 0.0, 0.2803], ["In", 0.75, 0.25, 0.2803], ["Ga", 0.5, 0.5, 0.2803], ["In", 0.75, 0.75, 0.2803], ["As", 0.1151, 0.375, 0.2336], ["As", 0.385, 0.125, 0.2336], ["As", 0.1151, 0.875, 0.2336], ["As", 0.385, 0.625, 0.2336], ["As", 0.6151, 0.375, 0.2336], ["As", 0.885, 0.125, 0.2336], ["As", 0.6151, 0.875, 0.2336], ["As", 0.885, 0.625, 0.2336], ["Ga", 0.0, 0.25, 0.1868], ["In", 0.25, 0.0, 0.1868], ["Ga", 0.0, 0.75, 0.1868], ["In", 0.25, 0.5, 0.1868], ["Ga", 0.5, 0.25, 0.1868], ["In", 0.75, 0.0, 0.1868], ["Ga", 0.5, 0.75, 0.1868], ["In", 0.75, 0.5, 0.1868], ["As", 0.1151, 0.125, 0.1401], ["As", 0.385, 0.375, 0.1401], ["As", 0.1151, 0.625, 0.1401], ["As", 0.385, 0.875, 0.1401], ["As", 0.6151, 0.125, 0.1401], ["As", 0.885, 0.375, 0.1401], ["As", 0.6151, 0.625, 0.1401], ["As", 0.885, 0.875, 0.1401], ["Ga", 0.9869, 0.0066, 0.0915], ["In", 0.2499, 0.2508, 0.0941], ["Ga", 0.9998, 0.4983, 0.0955], ["In", 0.2505, 0.7482, 0.0925], ["Ga", 0.5011, 0.0022, 0.0942], ["In", 0.7468, 0.2487, 0.0879], ["Ga", 0.5031, 0.4995, 0.0923], ["In", 0.7506, 0.7499, 0.0925], ["As", 0.1043, 0.3677, 0.0493], ["As", 0.3919, 0.1339, 0.0478], ["As", 0.1029, 0.8716, 0.0482], ["As", 0.3801, 0.613, 0.0434], ["As", 0.6096, 0.3842, 0.0407], ["As", 0.8711, 0.1152, 0.0365], ["As", 0.6119, 0.878, 0.0469], ["As", 0.8772, 0.6072, 0.0485], ["Ga", 0.9799, 0.2675, 0.9967], ["In", 0.2478, 0.9999, 0.0115], ["Ga", 0.021, 0.7074, 0.0099], ["In", 0.2401, 0.4779, 0.9998], ["Ga", 0.4765, 0.2711, 0.9941], ["In", 0.7144, 0.9911, 0.9851], ["Ga", 0.47, 0.7707, 0.006], ["In", 0.7679, 0.4812, 0.9901], ["O", 0.7546, 0.7144, 0.7937], ["O", 0.2758, 0.0857, 0.5941], ["Ti", 0.7216, 0.2367, 0.5767], ["O", 0.5694, 0.3496, 0.7993], ["O", 0.5412, 0.8624, 0.81], ["Ti", 0.6083, 0.1452, 0.9101], ["Ti", 0.1738, 0.5859, 0.6306], ["Ti", 0.7838, 0.9307, 0.8888], ["O", 0.7344, 0.8483, 0.9444], ["O", 0.5202, 0.6351, 0.7915], ["O", 0.402, 0.6288, 0.712], ["Ti", 0.6252, 0.7379, 0.8236], ["Ti", 0.1757, 0.203, 0.7288], ["Ti", 0.3272, 0.0193, 0.5418], ["Ti", 0.4601, 0.942, 0.6243], ["O", 0.6223, 0.2461, 0.5244], ["O", 0.3318, 0.3177, 0.9685], ["Ti", 0.4435, 0.5795, 0.838], ["O", 0.674, 0.0401, 0.7581], ["O", 0.8499, 0.6248, 0.5346], ["Ti", 0.3134, 0.5005, 0.7174], ["O", 0.4554, 0.9793, 0.568], ["Ti", 0.8436, 0.3483, 0.7993], ["O", 0.329, 0.2432, 0.8175], ["O", 0.3916, 0.9208, 0.8831], ["O", 0.0873, 0.5246, 0.5118], ["Ti", 0.9562, 0.637, 0.6883], ["Ti", 0.6064, 0.9413, 0.7172], ["O", 0.3843, 0.9416, 0.4898], ["O", 0.5177, 0.1152, 0.8078], ["Ti", 0.3693, 0.4108, 0.6116], ["O", 0.2942, 0.0613, 0.9491], ["O", 0.1256, 0.1539, 0.7816], ["O", 0.5787, 0.2294, 0.7116], ["O", 0.3045, 0.6417, 0.8334], ["O", 0.6267, 0.5559, 0.4988], ["Ti", 0.6313, 0.4899, 0.626], ["Ti", 0.1254, 0.4428, 0.5577], ["Ti", 0.4193, 0.9367, 0.9392], ["O", 0.723, 0.0497, 0.5826], ["O", 0.2741, 0.4903, 0.6598], ["Ti", 0.4664, 0.2735, 0.5247], ["O", 0.489, 0.7697, 0.5999], ["Ti", 0.0616, 0.6723, 0.9269], ["O", 0.8994, 0.0271, 0.644], ["O", 0.9318, 0.8891, 0.8849], ["Ti", 0.7519, 0.9809, 0.6326], ["O", 0.1076, 0.2123, 0.9655], ["Ti", 0.8471, 0.4027, 0.7003], ["O", 0.9339, 0.3605, 0.8467], ["O", 0.1934, 0.9068, 0.7114], ["O", 0.9958, 0.7793, 0.5678], ["Ti", 0.2158, 0.1991, 0.6226], ["O", 0.4714, 0.5354, 0.5951], ["Ti", 0.8579, 0.7218, 0.5823], ["O", 0.4585, 0.1852, 0.8872], ["O", 0.9559, 0.0085, 0.5548], ["O", 0.6034, 0.6327, 0.6634], ["O", 0.293, 0.1157, 0.7247], ["O", 0.698, 0.4089, 0.576], ["O", 0.7694, 0.8287, 0.6183], ["O", 0.7104, 0.0504, 0.6849], ["Ti", 0.9836, 0.1759, 0.5457], ["O", 0.0667, 0.1615, 0.5985], ["O", 0.8346, 0.4216, 0.4968], ["O", 0.3482, 0.2698, 0.6512], ["O", 0.6144, 0.5186, 0.7331], ["O", 0.8703, 0.2338, 0.5989], ["O", 0.3536, 0.7012, 0.5273], ["O", 0.546, 0.6532, 0.8712], ["Ti", 0.239, 0.2055, 0.9389], ["Ti", 0.2162, 0.1192, 0.8263], ["O", 0.8305, 0.168, 0.523], ["Ti", 0.1952, 0.8347, 0.6604], ["O", 0.5396, 0.0195, 0.9513], ["O", 0.6369, 0.2271, 0.6219], ["O", 0.1499, 0.4071, 0.8111], ["Ti", 0.4705, 0.9762, 0.8375], ["O", 0.6944, 0.6036, 0.9501], ["Ti", 0.8617, 0.6188, 0.7737], ["O", 0.7535, 0.0633, 0.9243], ["O", 0.1611, 0.4483, 0.8886], ["O", 0.203, 0.5773, 0.7518], ["O", 0.9491, 0.7171, 0.7361], ["O", 0.8643, 0.2302, 0.6895], ["O", 0.6012, 0.0077, 0.8685], ["Ti", 0.0766, 0.877, 0.8643], ["O", 0.0739, 0.1207, 0.4952], ["O", 0.0171, 0.4883, 0.6978], ["O", 0.3093, 0.807, 0.7695], ["O", 0.5985, 0.8955, 0.6524], ["O", 0.9548, 0.3581, 0.7576], ["O", 0.044, 0.3163, 0.5381], ["O", 0.8883, 0.3683, 0.9714], ["Ti", 0.774, 0.9915, 0.5253], ["O", 0.7057, 0.7909, 0.8712], ["O", 0.1437, 0.7897, 0.9044], ["O", 0.6893, 0.6262, 0.5891], ["O", 0.194, 0.3618, 0.7305], ["Ti", 0.2527, 0.3699, 0.8523], ["O", 0.7654, 0.835, 0.5381], ["O", 0.3389, 0.8897, 0.6498], ["O", 0.1998, 0.9192, 0.538], ["O", 0.1063, 0.9172, 0.6272], ["Ti", 0.3764, 0.6604, 0.5791], ["O", 0.2668, 0.5246, 0.5793], ["O", 0.4576, 0.9557, 0.7261], ["O", 0.5104, 0.7805, 0.9481], ["O", 0.7951, 0.0018, 0.8363], ["O", 0.1306, 0.6112, 0.977], ["Ti", 0.6885, 0.0969, 0.8188], ["O", 0.7574, 0.4375, 0.656], ["O", 0.4298, 0.3938, 0.4945], ["Ti", 0.0829, 0.4554, 0.7546], ["Ti", 0.5493, 0.6506, 0.7252], ["Ti", 0.9556, 0.1659, 0.6441], ["Ti", 0.6267, 0.7403, 0.6234], ["O", 0.2134, 0.2274, 0.8809], ["Ti", 0.7317, 0.1737, 0.7259], ["Ti", 0.068, 0.9134, 0.5709], ["O", 0.007, 0.5594, 0.7969], ["O", 0.4134, 0.4023, 0.7376], ["Ti", 0.7393, 0.5159, 0.533], ["O", 0.3437, 0.1661, 0.5164], ["O", 0.8711, 0.9404, 0.4793], ["Ti", 0.6472, 0.728, 0.9246], ["O", 0.2557, 0.7151, 0.6144], ["O", 0.8293, 0.5553, 0.7201], ["O", 0.5179, 0.4019, 0.6508], ["O", 0.1116, 0.6883, 0.6704], ["O", 0.1058, 0.7912, 0.8165], ["O", 0.137, 0.0173, 0.8589], ["O", 0.2247, 0.3274, 0.59], ["Ti", 0.4811, 0.2493, 0.8355], ["O", 0.6462, 0.019, 0.4964], ["O", 0.6237, 0.7926, 0.728], ["O", 0.3187, 0.0135, 0.8038], ["O", 0.587, 0.2385, 0.9553], ["O", 0.7839, 0.1976, 0.7852], ["O", 0.7385, 0.3443, 0.7361], ["O", 0.1055, 0.1876, 0.6746], ["O", 0.9873, 0.5939, 0.8852], ["O", 0.7915, 0.4893, 0.7998], ["O", 0.6624, 0.2156, 0.8595], ["Ti", 0.3127, 0.9583, 0.7451], ["Ti", 0.217, 0.7083, 0.7914], ["Ti", 0.0336, 0.4771, 0.8516], ["O", 0.4477, 0.3082, 0.5786], ["Ti", 0.5062, 0.229, 0.657], ["O", 0.0594, 0.5118, 0.6028], ["O", 0.4018, 0.4298, 0.8529], ["O", 0.4792, 0.0831, 0.6485], ["Ti", 0.568, 0.3753, 0.7447], ["O", 0.3542, 0.8702, 0.989], ["O", 0.8942, 0.6616, 0.6352], ["O", 0.9586, 0.7412, 0.9579]]}, "definitions": "The barrier for holes is the channel's valence edge less the insulator's, and that for electrons is the insulator's conduction edge less the channel's. By our own rule, the glass's valence edge passes over one filled level for every 20 anions, which in oxides usually puts it 0.2 to 0.7 eV under the highest, and with nitrogen can put it further. Its conduction edge passes over up to as many empty levels that are spread over fewer than ten atoms.", "run_times": ["r²SCAN and HSE06 on the channel's crystal in our DFT code (8 atoms): 279 s on 16 vCPUs (AMD EPYC).", "melt, quench and vibrations of the glass with PET-MAD, 6 runs (105 atoms): 1,273 to 3,228 s each on 4 vCPUs (AMD EPYC, Intel Xeon).", "r²SCAN relaxation of the glass in our DFT code, 6 runs (105 atoms): 143 to 1,404 s each on 16 vCPUs (AMD EPYC, Intel Xeon).", "levels of the glass in our DFT code, once with HSE06 and twice with dielectric-dependent PBE0, 6 runs (105 atoms): 282 to 732 s each on 16 vCPUs (AMD EPYC).", "melt and quench of the insulator on the channel with PET-MAD, 10 runs (244 atoms): 633 to 1,778 s each on 16 vCPUs (AMD EPYC, Intel Xeon).", "r²SCAN relaxation of the stack in our DFT code, 10 runs (244 atoms): 227 to 1,178 s each on 16 vCPUs (AMD EPYC, Intel Xeon)."]}